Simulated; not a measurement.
{"formula": "CaZn2", "space_group": "P6_3/mmc", "property": "shifts of the vibrations at Γ with pressure", "method": {"name": "harmonic modes at Γ, from force constants by perturbation theory in r²SCAN, in cells with 2% less and more volume, with the shape and atoms relaxed", "program": "The DFT code, with our own scripts for the modes and their slopes", "known_error": "In our only test on a metal, Sb, the slope was nearly twice the measured one, while in 14 insulators without moments, half of 62 measured slopes, all under 10 cm⁻¹ per GPa, were met within 0.4."}, "notes": ["A Grüneisen parameter is −d ln ν/d ln V, and a slope is that times the frequency over the bulk modulus, both at zero pressure and 0 K.", "In our tests, two codes' Grüneisen parameters differed by up to 0.15 for lines above 170 cm⁻¹, and mostly by up to 0.4 for those from 90 to 150, and none under 90 was compared. For a line near 90 cm⁻¹ that pressure softens fast, they were −5.9 and −4.4.", "In our tests on 20 non-magnetic metals in r²SCAN, 1.5 times the k-points along each axis changed the highest line's Grüneisen parameter by 3% or less in 18, and by 10 and 14% in the other two.", "The k-points can move a metal's low modes far: in our tests a denser mesh raised one by half in one metal, and made a large imaginary one real in another.", "The remaining notes are on the crystal's structure and ground state.", "A real form can lie above another if it is made at high pressure or temperature. DFT can also misrank two forms, as r²SCAN puts rutile above anatase, and hcp Co above bcc."], "caution": "Some of these results are doubtful; see the notes after them.", "values": {"highest_mode_slope_cm-1_per_GPa": 5.1, "highest_mode_gruneisen_parameter": 1.31, "least_gruneisen_parameter_of_modes_from_50_cm-1": 1.27, "modes": [{"frequency_cm-1": 85, "symmetry": "E2g", "allowed_in": "Raman", "gruneisen_parameter": 1.5, "slope_cm-1_per_GPa": 2.4, "kinetic_energy_and_motion": "Zn 99%"}, {"frequency_cm-1": 96, "symmetry": "E2u", "allowed_in": "neither Raman nor infrared", "gruneisen_parameter": 2.0, "slope_cm-1_per_GPa": 3.5, "kinetic_energy_and_motion": "Zn 63%, Ca 37%"}, {"frequency_cm-1": 105, "symmetry": "E1u", "allowed_in": "infrared", "gruneisen_parameter": 2.5, "slope_cm-1_per_GPa": 4.7, "kinetic_energy_and_motion": "Zn 99%"}, {"frequency_cm-1": 109, "symmetry": "B2u", "allowed_in": "neither Raman nor infrared", "gruneisen_parameter": 2.5, "slope_cm-1_per_GPa": 5.0, "kinetic_energy_and_motion": "Zn 99%"}, {"frequency_cm-1": 110, "symmetry": "B1u", "allowed_in": "neither Raman nor infrared", "gruneisen_parameter": 1.4, "slope_cm-1_per_GPa": 2.8, "kinetic_energy_and_motion": "Zn 100%"}, {"frequency_cm-1": 110, "symmetry": "A2g", "allowed_in": "neither Raman nor infrared", "gruneisen_parameter": 1.4, "slope_cm-1_per_GPa": 2.9, "kinetic_energy_and_motion": "Zn 100%"}, {"frequency_cm-1": 112, "symmetry": "E1g", "allowed_in": "Raman", "gruneisen_parameter": 1.9, "slope_cm-1_per_GPa": 3.9, "kinetic_energy_and_motion": "Zn 99%"}, {"frequency_cm-1": 113, "symmetry": "E2g", "allowed_in": "Raman", "gruneisen_parameter": 2.3, "slope_cm-1_per_GPa": 4.9, "kinetic_energy_and_motion": "Zn 95%"}, {"frequency_cm-1": 116, "symmetry": "B1g", "allowed_in": "neither Raman nor infrared", "gruneisen_parameter": 1.6, "slope_cm-1_per_GPa": 3.4, "kinetic_energy_and_motion": "Zn 53%, Ca 47%"}, {"frequency_cm-1": 119, "symmetry": "E2u", "allowed_in": "neither Raman nor infrared", "gruneisen_parameter": 1.5, "slope_cm-1_per_GPa": 3.3, "kinetic_energy_and_motion": "Zn 98%"}, {"frequency_cm-1": 124, "symmetry": "E1u", "allowed_in": "infrared", "gruneisen_parameter": 1.9, "slope_cm-1_per_GPa": 4.4, "kinetic_energy_and_motion": "Zn 93%"}, {"frequency_cm-1": 143, "symmetry": "B1g", "allowed_in": "neither Raman nor infrared", "gruneisen_parameter": 1.7, "slope_cm-1_per_GPa": 4.4, "kinetic_energy_and_motion": "Ca 53%, Zn 47%"}, {"frequency_cm-1": 146, "symmetry": "A2u", "allowed_in": "infrared", "gruneisen_parameter": 1.9, "slope_cm-1_per_GPa": 5.2, "kinetic_energy_and_motion": "Zn 63%, Ca 37%"}, {"frequency_cm-1": 146, "symmetry": "A1g", "allowed_in": "Raman", "gruneisen_parameter": 2.6, "slope_cm-1_per_GPa": 7.0, "kinetic_energy_and_motion": "Zn 85%, Ca 15%"}, {"frequency_cm-1": 158, "symmetry": "E2u", "allowed_in": "neither Raman nor infrared", "gruneisen_parameter": 2.0, "slope_cm-1_per_GPa": 5.8, "kinetic_energy_and_motion": "Ca 61%, Zn 39%"}, {"frequency_cm-1": 169, "symmetry": "B2u", "allowed_in": "neither Raman nor infrared", "gruneisen_parameter": 1.9, "slope_cm-1_per_GPa": 6.0, "kinetic_energy_and_motion": "Zn 65%, Ca 35%"}, {"frequency_cm-1": 170, "symmetry": "E1u", "allowed_in": "infrared", "gruneisen_parameter": 1.89, "slope_cm-1_per_GPa": 5.9, "kinetic_energy_and_motion": "Ca 69%, Zn 31%"}, {"frequency_cm-1": 181, "symmetry": "A2u", "allowed_in": "infrared", "gruneisen_parameter": 1.96, "slope_cm-1_per_GPa": 6.5, "kinetic_energy_and_motion": "Zn 60%, Ca 40%"}, {"frequency_cm-1": 197, "symmetry": "B2u", "allowed_in": "neither Raman nor infrared", "gruneisen_parameter": 1.66, "slope_cm-1_per_GPa": 6.0, "kinetic_energy_and_motion": "Ca 64%, Zn 36%"}, {"frequency_cm-1": 201, "symmetry": "A1g", "allowed_in": "Raman", "gruneisen_parameter": 1.39, "slope_cm-1_per_GPa": 5.1, "kinetic_energy_and_motion": "Ca 85%, Zn 15%"}, {"frequency_cm-1": 202, "symmetry": "E1g", "allowed_in": "Raman", "gruneisen_parameter": 1.27, "slope_cm-1_per_GPa": 4.7, "kinetic_energy_and_motion": "Ca 99%"}, {"frequency_cm-1": 212, "symmetry": "E2g", "allowed_in": "Raman", "gruneisen_parameter": 1.31, "slope_cm-1_per_GPa": 5.1, "kinetic_energy_and_motion": "Ca 94%"}], "bulk_modulus_GPa": 54, "percent_change_of_axes_for_1_percent_of_volume": {"a": 0.35, "c": 0.31}}, "structure": {"cell": {"a": 5.534, "c": 8.808}, "sites": [["Ca", "4f", "1/3", "2/3", 0.0577], ["Zn", "2a", 0, 0, 0], ["Zn", "6h", 0.8351, 0.6702, 0.25]], "relaxed_in": "r²SCAN", "starting_structure": "a calculated one from the Materials Project"}, "ground_state": {"method": "r²SCAN", "program": "dft", "energy_above_hull_meV_per_atom": 21, "magnetic_order": "none"}, "notes_on_the_results": {"notes": ["If it's really a metal, free electrons largely hide the infrared lines.", "A separate calculation of its harmonic spectrum, by frozen waves, found no imaginary mode at its own wavevectors.", "The remaining notes are on the crystal's structure and ground state.", "The crystal lies 21 meV per atom above another structure of this formula, one from the Materials Project in space group Imma."]}, "run_times": {"this_property": ["r²SCAN relaxation in a fixed cell, 7 runs (12 atoms, 486 k-points): from 10 s (1 step) to 15 s (3 steps) on 16 vCPUs, summing to 91 s.", "r²SCAN DFPT Γ-point phonons with their ground state, 3 runs (12 atoms, 486 k-points): 12 to 16 min each on 16 vCPUs, summing to 42 min.", "Together these used 12 vCPU-hours."]}}